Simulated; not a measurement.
{"formula": "Ag3BiCd2O6", "space_group": "C2/m", "property": "Seebeck coefficient against doping and temperature", "of": {"carriers": "electrons"}, "method": {"name": "Boltzmann equation at a constant relaxation time, on HSE06's bands with spin–orbit coupling, as our own script fitted them to its levels and r²SCAN's", "program": "The DFT code and BoltzTraP2 26.3.1", "known_error": "In our tests on five undoped semimetals at 300 K, it had the wrong sign in two, and missed the measured coefficients by 8 to 79 μV/K, while it gave another, Fe₂VAl, a false gap of about 1 eV. In later tests with the DFT code on ScAs and WSi₂, whose bands overlap by over 1 eV, it had the right signs, and missed their small coefficients by up to 7 μV/K. In our tests on 16 doped crystals with gaps under 1 eV in r²SCAN, it missed 66 measured coefficients by 20 μV/K in the median, and nine in ten by under 70."}, "notes": ["BoltzTraP2 interpolated the bands from 531 k-points that symmetry leaves distinct, and misses further points near the edges by about 2 meV.", "Each mass is that of one parabolic band with as many electrons and the same conductivity or Seebeck coefficient. Those are of the electrons alone, and count the undoped crystal's own among them.", "The values without an axis are for grains of all orientations side by side. In so low a symmetry the axes are the conductivity's principal ones, which are found anew at each doping and temperature.", "While one sign of carrier conducts, the coefficient depends on how the relaxation time changes with energy, and not on its length. The second set of values has scattering in proportion to the density of states, which in doped crystals missed measurements by more, nearly always falling short, and sometimes had the wrong sign.", "The highest power factor is sought among the dopings of 10¹⁷ to 10²¹ per cm³ that give the coefficient the carriers' own sign, and leave the Fermi level within 0.5 eV of the gap.", "Doping only moves the Fermi level in the static crystal's bands, which is crude at 10²¹ per cm³. Phonon drag and polarons are left out, and whether the crystal can be so doped or so heated isn't calculated.", "The remaining notes are on the crystal's structure and ground state.", "r²SCAN puts Cu's and Ag's filled d levels too high, so such a compound's gap is typically 0.8 to 1.5 eV too narrow, and can close."], "caution": "Some of these results are doubtful; see the notes after them.", "values": {"net_doping_per_cm3": [1e+18, 1e+19, 1e+20, 1e+21], "seebeck_coefficient_microvolt_per_K": {"300 K": [-347, -161, -48, null], "600 K": [-435, -244, -91, null], "900 K": [-299, -291, -127, null]}, "seebeck_coefficient_with_scattering_by_density_of_states_microvolt_per_K": {"300 K": [-305, -121, -27, null], "600 K": [-386, -196, -56, null], "900 K": [-373, -243, -83, null]}, "seebeck_coefficient_by_axis_microvolt_per_K": {"best conducting": {"300 K": [-348, -161, -48, null], "600 K": [-436, -245, -91, null], "900 K": [-330, -292, -127, null]}, "second": {"300 K": [-348, -161, -48, null], "600 K": [-434, -244, -91, null], "900 K": [-288, -290, -127, null]}, "third": {"300 K": [-347, -160, -48, null], "600 K": [-434, -244, -91, null], "900 K": [-273, -289, -127, null]}}, "conductivity_over_relaxation_time_1e18_per_ohm_m_s": {"300 K": [0.087, 0.86, 7.6, null], "600 K": [0.083, 0.81, 7.5, null], "900 K": [0.18, 0.8, 7.3, null]}, "conductivity_over_relaxation_time_by_axis_1e18_per_ohm_m_s": {"best conducting": {"300 K": [0.1, 1.0, 9.0, null], "600 K": [0.099, 0.97, 8.9, null], "900 K": [0.21, 0.95, 8.7, null]}, "second": {"300 K": [0.079, 0.79, 6.9, null], "600 K": [0.076, 0.75, 6.8, null], "900 K": [0.17, 0.73, 6.7, null]}, "third": {"300 K": [0.078, 0.77, 6.8, null], "600 K": [0.075, 0.73, 6.7, null], "900 K": [0.17, 0.72, 6.5, null]}}, "undoped_seebeck_coefficient_microvolt_per_K": {"600 K": -354, "900 K": -230}, "undoped_seebeck_coefficient_with_scattering_by_density_of_states_microvolt_per_K": {"600 K": -603, "900 K": -398}, "undoped_seebeck_coefficient_by_axis_microvolt_per_K": {"best conducting": {"600 K": -396, "900 K": -276}, "second": {"600 K": -331, "900 K": -211}, "third": {"600 K": -326, "900 K": -192}}, "undoped_conductivity_over_relaxation_time_1e18_per_ohm_m_s": {"600 K": 0.0076, "900 K": 0.15}, "undoped_conductivity_over_relaxation_time_by_axis_1e18_per_ohm_m_s": {"best conducting": {"600 K": 0.0088, "900 K": 0.17}, "second": {"600 K": 0.0071, "900 K": 0.14}, "third": {"600 K": 0.007, "900 K": 0.14}}, "undoped_carriers_of_each_sign_per_cm3": {"600 K": 7.6e+16, "900 K": 1.5e+18}, "fermi_level_above_the_conduction_band_bottom_eV": {"300 K": [-0.04, 0.04, 0.22, null], "600 K": [-0.14, -0.01, 0.21, null], "900 K": [-0.2, -0.06, 0.19, null]}, "conductivity_mass_in_electron_masses": {"300 K": [0.32, 0.33, 0.37, null], "600 K": [0.34, 0.35, 0.38, null], "900 K": [0.36, 0.36, 0.39, null]}, "seebeck_mass_in_electron_masses": {"300 K": [0.32, 0.31, 0.35, null], "600 K": [0.32, 0.32, 0.35, null], "900 K": [0.33, 0.33, 0.35, null]}, "highest_power_factor_over_relaxation_time_1e10_W_per_m_K2_s": {"300 K": 2.3, "600 K": 6.4, "900 K": 12}, "doping_at_that_power_factor_per_cm3": {"300 K": 1e+19, "600 K": 5e+19, "900 K": 9e+19}, "seebeck_coefficient_at_that_power_factor_microvolt_per_K": {"300 K": -137, "600 K": -126, "900 K": -132}, "gap_of_these_bands_eV": 0.76}, "structure": {"cell": {"a": 5.834, "b": 10.142, "c": 6.689, "beta": 107.87}, "sites": [["Ag", "2a", 0, 0, 0], ["Ag", "4g", 0, 0.3494, 0], ["Bi", "2d", 0, 0.5, 0.5], ["Cd", "4h", 0, 0.1669, 0.5], ["O", "4i", 0.1289, 0, 0.3252], ["O", "8j", 0.0926, 0.3454, 0.325]], "relaxed_in": "r²SCAN", "starting_structure": "a guess, made by putting other elements into another crystal's structure, and relaxing or resizing it with learned potentials"}, "ground_state": {"method": "r²SCAN", "program": "dft", "energy_above_hull_meV_per_atom": 0, "magnetic_order": "none"}, "notes_on_the_results": {"notes": ["The bands are r²SCAN's, corrected by a fit to HSE06's own levels at 40 k-points. Near the edges the fit misses a point that is left out of it by about 3 meV, on average.", "The bands have a gap of 0.76 eV, against an overlap of 0.04 eV in r²SCAN with spin–orbit coupling. HSE06 was made self-consistent on a thin k-mesh, which can widen a narrow gap by about 0.05 eV.", "Within 0.3 eV of their bottom, the conduction bands have minima at Γ (one valley).", "If the real crystal has a gap, even HSE06 may leave it too narrow or closed, since the structure was relaxed without one, which can move the bonds that set it.", "The undoped crystal's own electrons and holes change the coefficient by 10 μV/K or more up to 10¹⁸ per cm³ at 900 K, and the second set's often at heavier doping and lower temperature too. Those values hang on the gap, and on giving electrons and holes the same relaxation time.", "The undoped values hang on the gap, and the coefficient above all on the assumption that electrons and holes have the same relaxation time. At 600 K they hold only for a perfect crystal, since a real one's defects can outnumber so few carriers. At 300 K the gap is too wide for the sums to give them.", "A null Seebeck coefficient at one doping is where the Fermi level would lie over 0.5 eV beyond the gap, which wasn't calculated."]}, "run_times": {"this_property": ["r²SCAN+SOC single point with band energies, 10 runs (12 atoms, 294 k-points): from 27 s (bands at 17 k-points) to 52 s (bands at 100 k-points) on 16 vCPUs (AMD EPYC), summing to 6.8 min.", "Gaussian-process model of a hybrid's correction to the bands, 3 runs: 1 to 2 s each on 4 vCPUs (AMD EPYC), summing to 5 s.", "HSE06+SOC single point with band energies, 3 runs (12 atoms, 3×3×3 k-mesh, light settings): from 1.7 min (bands at 9 k-points) to 2.0 min (bands at 12 k-points) on 16 vCPUs (AMD EPYC), summing to 5.4 min.", "BoltzTraP2, band interpolation and Boltzmann transport (12 atoms, 6 bands, 531 irreducible k-points): 5 s on 4 vCPUs (AMD EPYC).", "BoltzTraP2, band interpolation and search for valleys (12 atoms, 6 bands, 531 irreducible k-points): 4 s on 4 vCPUs (AMD EPYC).", "Together these used 3.3 vCPU-hours."]}}